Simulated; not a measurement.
{"formula": "Ca2HfO4", "space_group": "Pbca", "property": "lattice thermal conductivity", "of": {"temperature_K": 600}, "method": {"name": "the phonons' Boltzmann equation with three-phonon, four-phonon and isotope scattering, and wave-like tunnelling between branches, on forces from r²SCAN", "program": "The DFT code, phono3py 4.13 and FourPhonon 1.3, with our own scripts for the force constants", "known_error": "In our test of r²SCAN near 300 K on 7 crystals with such strongly damped phonons, it was typically a factor of 1.4 from the measured value, and mostly too low."}, "notes": ["The crystal is taken as perfectly ordered, and any mixing of its elements on one kind of site, as in a solid solution, would usually lower the conductivity, and greatly if their masses differ widely.", "The conductivity is a mean over directions, for the perfect lattice as it is at 0 K, whether or not that survives to this temperature.", "The force constants were fitted to the forces in 50 randomly displaced supercells, with Born charges found by perturbation theory with r²SCAN.", "The strongest bonds set the cubic forces' share, which says little of a loosely held atom.", "The carriers' medians are weighted by the heat that each mode carries, and that of the free path needn't be the product of the other two. These medians follow whichever modes still carry the heat, so more scattering can raise them.", "Branches are counted from the lowest at each wavevector.", "The phonons' mesh has 189 wavevectors, and a listed mode's share of the heat is that of all its equivalent wavevectors together. The modes nearest Γ also stand for the longer waves that the mesh misses, so their shares, and those of the lowest frequencies, depend on the mesh.", "Tunnelling between branches is in the conductivity, and is left out of the shares of the heat and of the medians.", "An element's sites are numbered in the order in which the structure lists them.", "Wavevectors q are in the reciprocal axes of the conventional cell.", "The values leave out spin–orbit coupling.", "The remaining notes are on the crystal's structure and ground state.", "The gap in r²SCAN is typically 20 to 30% too narrow, by our tests."], "caution": "Some of these results are doubtful; see the notes after them.", "values": {"conductivity_W_per_m_K": 2.8, "conductivity_by_axis_W_per_m_K": {"a": 3.0, "b": 2.8, "c": 2.6}, "isotopically_pure_conductivity_W_per_m_K": 2.8, "conductivity_in_100_nm_grains_W_per_m_K": 2.4, "conductivity_by_axis_within_one_100_nm_grain_W_per_m_K": {"a": 2.6, "b": 2.4, "c": 2.2}, "frequency_below_which_heat_is_carried_in_100_nm_grains_cm-1": {"50%": 72, "90%": 287}, "percent_of_heat_by_the_lowest_three_branches_in_100_nm_grains": 49, "lattice_thermal_diffusivity_mm2_per_s": 0.99, "isochoric_heat_capacity_MJ_per_m3_K": 2.84, "heat_carriers": {"median_free_path_nm": 14, "median_speed_km_per_s": 2.8, "median_lifetime_ps": 4.7, "percent_of_heat_capacity_that_carries_half_the_heat": 0.63}, "frequency_below_which_heat_is_carried_cm-1": {"50%": 67, "90%": 243}, "percent_of_heat_by_frequency_cm-1": {"0 to 50": 35, "50 to 100": 39, "100 to 150": 7, "150 to 200": 6, "200 to 250": 3, "250 to 300": 2, "300 to 350": 2, "350 to 400": 2, "over 400": 4}, "percent_of_heat_by_branch": {"1": 19, "2": 24, "3": 14, "4": 5, "5": 10, "6": 2, "7 to 84": 26}, "modes_that_carry_the_most_heat": [{"branch": 1, "at": "q = (1/9, 0, 0)", "equivalent_wavevectors": 2, "frequency_cm-1": 24, "speed_km_per_s": 3.6, "lifetime_ps": 38, "percent_of_heat": 3.5}, {"branch": 2, "at": "q = (0, 0, 1/3)", "equivalent_wavevectors": 2, "frequency_cm-1": 34, "speed_km_per_s": 3.4, "lifetime_ps": 24, "percent_of_heat": 3.5}, {"branch": 3, "at": "q = (1/9, 0, 0)", "equivalent_wavevectors": 2, "frequency_cm-1": 39, "speed_km_per_s": 5.7, "lifetime_ps": 12, "percent_of_heat": 2.9}, {"branch": 3, "at": "q = (1/9, 1/7, 0)", "equivalent_wavevectors": 4, "frequency_cm-1": 67, "speed_km_per_s": 5.9, "lifetime_ps": 5.0, "percent_of_heat": 2.9}, {"branch": 2, "at": "q = (1/9, 1/7, 0)", "equivalent_wavevectors": 4, "frequency_cm-1": 37, "speed_km_per_s": 3.4, "lifetime_ps": 15, "percent_of_heat": 2.9}, {"branch": 5, "at": "q = (1/9, 1/7, 1/3)", "equivalent_wavevectors": 8, "frequency_cm-1": 85, "speed_km_per_s": 4.8, "lifetime_ps": 3.6, "percent_of_heat": 2.7}, {"branch": 3, "at": "q = (0, 1/7, 0)", "equivalent_wavevectors": 2, "frequency_cm-1": 52, "speed_km_per_s": 5.8, "lifetime_ps": 7.4, "percent_of_heat": 2.6}, {"branch": 1, "at": "q = (0, 0, 1/3)", "equivalent_wavevectors": 2, "frequency_cm-1": 31, "speed_km_per_s": 3.1, "lifetime_ps": 19, "percent_of_heat": 2.4}], "heat_capacity_weighted_anharmonic_linewidth_percent_of_frequency": 4.7, "cubic_forces_at_classical_thermal_displacements_percent_of_harmonic": 21, "four_phonon_percent_of_heat_carrying_phonons_scattering": 11, "tunnelling_percent_of_conductivity": 26}, "structure": {"cell": {"a": 5.639, "b": 5.766, "c": 11.841}, "sites": [["Ca", "8c", 0.0107, 0.0551, 0.3452], ["Hf", "4a", 0, 0, 0], ["O", "8c", 0.0955, 0.0416, 0.8321], ["O", "8c", 0.1971, 0.1989, 0.5337]], "relaxed_in": "r²SCAN", "starting_structure": "a calculated one from the Alexandria database"}, "ground_state": {"method": "r²SCAN", "program": "dft", "energy_above_hull_meV_per_atom": 37, "magnetic_order": "none"}, "notes_on_the_results": {"notes": ["The conductivity would be 10% higher without four-phonon scattering, and unchanged in the relaxation-time approximation.", "Our own correction for the longest sound waves, which phono3py's mesh samples poorly, gives 12% of the conductivity.", "The grains' walls are taken to scatter every phonon. The conductivity in grains includes 0.75 W/(m K) of tunnelling, which was calculated again with the walls' scattering added to the modes' widths. The values by axis within one grain include tunnelling.", "Tunnelling isn't calculated again for the mean values without four-phonon scattering and with one isotope of each element, but is held at 0.75 W/(m K).", "By the fitted force constants, the lowest optical mode at Γ is 66 cm⁻¹, moving the atoms mostly along b, with 72% of its kinetic energy on Hf, 16% on O (12% on O2) and 12% on Ca; and the lowest mode of the waves that double the cell, at q = (0, 0, 1/2), is 45 cm⁻¹, moving the atoms mostly along b, with 62% of its kinetic energy on Hf, 20% on Ca and 17% on O (10% on O2). A mode can be low because its atoms are heavy, so these shares needn't show which atom is held most loosely.", "At 600 K its phonons are strongly damped. Heat then also shifts their frequencies, which is left out, and can change the value by a third or more.", "A separate calculation of its harmonic spectrum, by frozen waves, found no imaginary mode at its own wavevectors.", "The remaining notes are on the crystal's structure and ground state.", "Another structure of this formula, one from the Materials Project in space group Pbam, lies 34 meV per atom below the crystal."]}, "run_times": {"this_property": ["Drawing of randomly displaced supercells: 3 s on 4 vCPUs (AMD EPYC).", "r²SCAN single point, 48 runs: from 11 s (112 atoms, 2 k-points) to 60 s (140 atoms, 6 k-points) on 16 vCPUs, summing to 17 min.", "r²SCAN single point, 6 runs (84 atoms, 2 k-points): 18 to 21 s each on 4 vCPUs (AMD EPYC), summing to 1.9 min.", "r²SCAN DFPT permittivity and Born charges with their ground state (28 atoms, 24 k-points, further k-points of its own for the field's response): 19 s on 16 vCPUs (AMD EPYC).", "phono3py and FourPhonon, phonon Boltzmann transport with three-phonon scattering and randomly sampled four-phonon processes, after a fit of force constants to given forces (28 atoms, 189 three-phonon q-points): 8.3 min on 16 vCPUs (AMD EPYC).", "Together these used 7.0 vCPU-hours."]}}